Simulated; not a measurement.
{"formula": "Li2Ag4P6O18·2H2O", "space_group": "P-1", "property": "surface energy and band edges", "of": {"face": "(1 0 0)", "termination": "AgO2, with H at 0.35 Å beneath it as cut"}, "method": {"name": "r²SCAN on a slab, with HSE06 for the band edges that are marked so", "program": "dft", "known_error": "In our tests on ten faces, ionisation energies were on average 0.4 eV off in HSE06 and 0.8 in r²SCAN, and up to 1.1 and 1.7 too low (MgO), and seven faces' affinities 0.3 and 0.4 eV off on average, and up to 0.9 and 1.2; the surface energy is untested."}, "notes": ["The slab is bare and stoichiometric. A learned potential (PET-OMat) chose its cut and starting positions, from which r²SCAN relaxed it, with its middle held. A reconstruction may have been missed.", "The remaining notes are on the crystal's structure and ground state.", "r²SCAN puts Cu's and Ag's filled d levels too high, so such a compound's gap is typically 0.8 to 1.5 eV too narrow, and can close."], "structure": {"cell": {"a": 7.591, "b": 7.606, "c": 8.398, "alpha": 72.83, "beta": 74.16, "gamma": 71.95}, "sites": [["Li", "2i", 0.0925, 0.2916, 0.334], ["Ag", "2i", 0.3459, 0.5638, 0.4027], ["Ag", "2i", 0.419, 0.3012, 0.9851], ["H", "2i", 0.2259, 0.0144, 0.1746], ["H", "2i", 0.3783, 0.9953, 0.2673], ["P", "2i", 0.0999, 0.7131, 0.0938], ["P", "2i", 0.2607, 0.7581, 0.7319], ["P", "2i", 0.2635, 0.1731, 0.6726], ["O", "2i", 0.0969, 0.789, 0.8941], ["O", "2i", 0.1121, 0.1709, 0.8475], ["O", "2i", 0.1192, 0.505, 0.1467], ["O", "2i", 0.17, 0.7319, 0.6066], ["O", "2i", 0.1755, 0.2966, 0.5267], ["O", "2i", 0.237, 0.7899, 0.1356], ["O", "2i", 0.2749, 0.0919, 0.2183], ["O", "2i", 0.3196, 0.955, 0.6623], ["O", "2i", 0.43, 0.6105, 0.7867], ["O", "2i", 0.4351, 0.2085, 0.6994]], "relaxed_in": "r²SCAN", "starting_structure": "a calculated one from the Materials Project", "slab": {"atoms": 108, "thickness_A": 21.2, "surface_cell": {"a": 7.61, "b": 8.4, "gamma": 72.8}}}, "values": {"surface_energy_J_per_m2": 0.31, "ionisation_energy_eV": 6.03, "electron_affinity_eV": 3.1, "ionisation_energy_hse06_eV": 6.97, "electron_affinity_hse06_eV": 2.66, "gap_at_face_eV": 2.93, "tensile_surface_stress_averaged_over_directions_N_per_m": 0.1, "outer_atoms_move_out_from_slab_middle_A": {"Ag": -0.32, "O": {"least": -0.23, "greatest": 0.11}}}, "ground_state": {"method": "r²SCAN", "program": "dft", "energy_above_hull_meV_per_atom": 15, "magnetic_order": "none"}, "notes_on_the_results": {"notes": ["The cut breaks 9.8 Ag–O (2.36 to 2.58 Å) bonds per nm², besides 3.3 Ag–O (2.81 Å) contacts and 3.3 H···O (1.76 Å) hydrogen bonds, for the two new faces together."]}, "run_times": {"this_property": ["The learned potential PET-OMat, first guess at the structure, which DFT may not use (36 atoms): 21 s on 4 vCPUs (AMD EPYC).", "The learned potential PET-OMat, screening and relaxations of candidate slabs, 4 runs: from 4.0 min (at most 128 atoms, 1 face) to 14 min (at most 128 atoms, 13 faces) on 16 vCPUs, summing to 32 min.", "r²SCAN relaxation in a fixed cell, 6 runs (cell with vacuum): from 77 s (72 atoms, 6 k-points, 11 steps) to 1.8 min (108 atoms, 6 k-points, 10 steps) on 16 vCPUs (Intel Xeon), summing to 9.3 min.", "r²SCAN single point, 11 runs: from 12 s (36 atoms, 45 k-points) to 58 s (108 atoms, 9 k-points, cell with vacuum) on 16 vCPUs, summing to 5.5 min.", "r²SCAN single point with band energies, 4 runs: from 10 s (36 atoms, 3×3×3 k-mesh, bands at 1 k-point) to 2.3 min (108 atoms, 9 k-points, bands at 20 k-points, cell with vacuum) on 16 vCPUs (Intel Xeon), summing to 5.2 min.", "HSE06 single point with band energies (36 atoms, 3×3×3 k-mesh, bands at 3 k-points): 42 s on 32 vCPUs (Intel Xeon).", "HSE06 single point, 2 runs (72 atoms, 4 k-points, cell with vacuum): 47 s to 1.8 min each on 16 vCPUs (Intel Xeon).", "Together these used 15 vCPU-hours.", "These runs were for 3 cuts of its faces together."]}}